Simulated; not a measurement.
{"formula": "YbClF", "space_group": "P4/nmm", "property": "band gap under pressure", "method": {"name": "r²SCAN, from cells of slightly less and more volume with the shape and atoms relaxed, at 0 K", "program": "dft", "known_error": "In our tests of r²SCAN on nine mostly stiff crystals without moments, the gap's dE/d ln V was on average 1.0 eV from the measured one and its dE/dP 7 meV per GPa, though a soft crystal's error per GPa can be many times that."}, "notes": ["The slopes leave out spin–orbit coupling, which can change them.", "The remaining notes are on the crystal's structure and ground state.", "r²SCAN binds trivalent Yb too weakly, by about 0.6 eV for each Yb atom beyond its usual error, and divalent YbCl₂ by 0.4, in our tests against measurement.", "r²SCAN puts ytterbium's filled 4f states too high, so the real gap may be much wider than r²SCAN's.", "With spin–orbit coupling a gap in r²SCAN is usually too narrow, so it needn't be nearer the real one than the gap without."], "structure": {"origin_choice": 2, "cell": {"a": 3.883, "c": 6.83}, "sites": [["Yb", "2c", 0.25, 0.25, 0.2045], ["Cl", "2c", 0.25, 0.25, 0.6445], ["F", "2a", 0.75, 0.25, 0]], "relaxed_in": "r²SCAN", "starting_structure": "a calculated one from the Materials Project"}, "values": {"gap_slope_with_pressure_meV_per_GPa": -50.6, "gap_slope_with_log_volume_eV": 3.16, "least_direct_gap_slope_with_log_volume_eV": 3.18, "hydrostatic_bulk_modulus_GPa": 62.5}, "ground_state": {"method": "r²SCAN", "program": "dft", "energy_above_hull_meV_per_atom": 0, "band_gap_eV": 0.96, "band_gap_with_spin_orbit_eV": 0.5, "magnetic_order": "none"}, "notes_on_the_results": {"notes": ["With 2% less and more volume (steps of 0.02 in ln V), and the shape and atoms relaxed, the pressure changes by +1.32 and −1.18 GPa, which is a bulk modulus of 62.5 GPa. Each 1% of volume changes a by 0.29% and c by 0.43%.", "The r²SCAN gap changes by −60 meV when squeezed and by +66 meV when stretched, so dE/d ln V is 3.16 eV and dE/dP is −50.6 meV per GPa.", "The least direct gap changes by −61 meV when squeezed and by +66 meV when stretched, so its dE/d ln V is 3.18 eV and its dE/dP is −50.8 meV per GPa."]}, "run_times": {"this_property": ["r²SCAN relaxation in a fixed cell, 7 runs (6 atoms, 384 k-points): from 12 s (1 step) to 29 s (4 steps) on 4 vCPUs (AMD EPYC), summing to 2.5 min.", "r²SCAN single point with band energies, 3 runs (6 atoms, bands at 44 k-points): from 6 s (96 k-points) to 8 s (216 k-points) on 4 vCPUs (AMD EPYC), summing to 21 s.", "Together these used 11 vCPU-minutes."]}}